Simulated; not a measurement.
{"film": "amorphous In–Ga–Zn oxide (In:Ga:Zn = 1:1:4)", "defect": "an oxygen vacancy", "method": "Plane-wave PAW DFT in VASP 6.6.1, with the potentials In_d, Ga_d_GW, Zn, O and H, at 450 eV, in a periodic amorphous cell of about 72 metal atoms, made self-consistent at the one k-point (¼, ¼, ¼). Each run begins with a rough one in PBEsol, which in a charged cell gives a BRMIX warning, as it starts from neutral atoms. Every run is a single point at a structure that r²SCAN relaxed in our DFT code, in a cell that a learned potential had quenched. A defect's structure is a minimum from a search about one site. It needn't be the lowest there, nor its charge the stable one. The cell has one defect for about 100 O, and a uniform background cancels any charge. Its O are matched to the perfect film's by the least movement, which also names any vacant site, and a distance from the defect is from the nearest of that site and its H. r²SCAN and LAK are meta-GGAs, and HSE06 is a screened hybrid. A quadrupole coupling, as NMR sees it, is C_Q = eQV_zz/h, where V_zz is the largest principal value in size of the electric field gradient at the nucleus, with the atoms at rest and no spin. η is that tensor's asymmetry, from 0 to 1, and near 1 the sign of C_Q means little. Q is 2.85783 for ²H, −25.58 for ¹⁷O, 772 for ¹¹⁵In, 107 for ⁷¹Ga and 122 for ⁶⁷Zn, in mb (Pyykkö, Mol. Phys. 116, 1328, 2018), the last good to 8%. The cores are frozen, so their polarisation is left out. The atoms described are any H, any hydroxyl's O, the nearest metal to any H on metal and, where electrons are trapped, the nearby metal or pair of metals whose spheres gain most s electrons in r²SCAN. Beside an H, those must also match the metals that hold the electrons in our DFT code. If that leaves no O or no metal, the most changed one is added, which is that within 4 Å whose 1s level the defect moves most, up or down. In, Ga and Zn count as bonded to O within 2.65, 2.35 and 2.5 Å, and to H within 2.45, 2.2 and 2.25, and H to O within 1.3.", "film's_making": "The film is modelled by 6 cubic, periodic and stoichiometric cells of 156 atoms, with no surface and no hydrogen of their own. A learned potential cooled each from a melt, at 10 K/ps from 1,900 to 700 K, at no pressure. 2 more of this film's cells were dropped for beginning to crystallise. r²SCAN relaxed the cells to zero pressure, though a cube keeps a shear stress of about 1 GPa, and aged them: it put a vacancy (neutral, and +2) or a proton at each O, or a hydride beside each metal atom, relaxed, undid that and relaxed again, and kept any form that was over 0.04 eV lower with no O–O or metal–metal bond. A wider search can still find lower ones. A sputtered or ALD film isn't made so, and its structure may differ.", "known_errors": "Against PySCF's r²SCAN with all electrons in 11 small molecules, the gradients at In, Ga and Zn were on average 10 to 12% too small with the usual potentials, and 2 to 4% with semicore ones, which free the next s and p shells. With either they were about 4% too small at O, and 3% too large at H. In four cells of amorphous InGaZnO₄, semicore potentials raised In's by 10%, Ga's by 9% and Zn's by 4%. No value here is corrected for that. In five defects' cells with the usual potentials, a cutoff of 600 eV or four k-points moved an element's in r²SCAN by under 1% on average. No larger cell was tried, and no second code has repeated a film.", "lab_check": "Against seven measured couplings of Zn, Ga and O in crystalline oxides and hydroxides, r²SCAN's median miss was 20%, which misses our bar of 15%, LAK's 20% and HSE06's 18%. r²SCAN's were 20 to 26% too small at three Ga, 43% at the one Zn, and up to 17% too large at three O. With semicore potentials, which we tried afterwards, its median miss was 18%. We found none at In or H, or in a film.", "series": "Quadrupole couplings: oxygen vacancies in amorphous In–Ga–Zn oxide (In:Ga:Zn = 1:1:4)", "cell": {"name": "cell 3, site 145", "atoms_with_no_defect": "In12 Ga12 Zn48 O84", "side_Å": 12.46, "film's_density_g/cm³": 5.7}, "charge": "0", "metals_about_the_vacant_site_in_the_perfect_film": "GaZn2", "atoms_within_4_Å_of_the_defect_or_described_below,_by_their_numbers_in_this_cell,_xyz_in_Å": "the vacant site: 0.00 0.00 0.00; Ga 12: -1.47 -0.13 -0.07; Zn 27: 0.53 0.87 1.36; Zn 68: 0.67 0.72 -1.42; O 77: -2.23 -0.98 1.48; O 116: -2.15 -1.27 -1.37; O 86: -2.53 1.38 -0.41; O 112: -1.03 1.99 2.05; O 89: 2.07 1.93 1.42; O 92: 0.37 -0.20 3.17; O 73: 2.22 1.89 -1.36; O 141: 1.77 -0.46 -2.67; O 153: 1.79 -2.39 1.27; Zn 48: -1.61 0.27 2.95; Zn 63: -1.61 -0.32 -2.95; Ga 18: -1.80 2.80 0.57; O 106: -0.34 1.16 -3.16; Zn 49: -1.24 -2.99 -1.13; Zn 46: 1.92 -1.45 2.94; O 117: -0.54 3.79 -0.32; Zn 58: 3.40 -1.94 0.32; O 134: -1.31 -3.73 0.59", "nuclei": [{"nucleus": "¹⁷O of atom 134", "is": "the most changed O within 4 Å", "neighbours_(and_how_many_O_each_metal_has)": "Zn at 1.87 Å (4 O), Zn at 2.07 Å (4 O), In at 2.10 Å (5 O), Zn at 2.44 Å (5 O)", "from_the_defect_Å": 3.99, "in_the_perfect_film": "Zn at 1.84 Å (4 O), Zn at 1.97 Å (4 O), In at 2.05 Å (5 O)", "moved_from_there_Å": 0.45, "in_the_perfect_film_in_r²SCAN": {"C_Q_MHz": 3.56, "η": 0.97}, "C_Q_MHz": {"r²SCAN": 2.91, "LAK": 2.67, "HSE06": 3.05}, "η": {"r²SCAN": 0.6, "LAK": 0.56, "HSE06": 0.63}}, {"nucleus": "⁷¹Ga of atom 12", "is": "a metal with a share of the trapped electrons", "neighbours": "O at 1.86, 1.88 and 1.93 Å; nearest metal Zn at 2.65 Å", "from_the_defect_Å": 1.47, "in_the_perfect_film": "O at 1.82, 1.84, 1.84 and 1.86 Å; nearest metal Zn at 2.93 Å", "moved_from_there_Å": 0.34, "s_electrons_gained_in_r²SCAN": 0.07, "in_the_perfect_film_in_r²SCAN": {"C_Q_MHz": 6.4, "η": 0.6}, "C_Q_MHz": {"r²SCAN": -11.8, "LAK": -13.0, "HSE06": -12.8}, "η": {"r²SCAN": 0.75, "LAK": 0.66, "HSE06": 0.73}}], "other_atoms_within_4_Å": {"columns": "the atom (and its neighbours), its distance from the defect in Å, C_Q in MHz in the perfect film in r²SCAN, the same here in r²SCAN, LAK and HSE06, and η here in r²SCAN", "rows": ["Zn 27 (3 O, was 4 O) 1.70 -19.8 -20.0 -20.2 -20.9 0.35", "Zn 68 (3 O, was 4 O) 1.73 19.5 13.8 14.4 14.6 0.50", "O 77 (InGaZn2) 2.85 3.61 3.13 3.01 3.22 0.47", "O 116 (InGaZn2) 2.85 1.51 1.64 1.54 1.75 0.61", "O 86 (Ga2Zn) 2.91 4.86 4.47 4.14 4.71 0.15", "O 112 (GaZn3) 3.04 -2.65 2.62 2.46 2.76 0.73", "O 89 (GaZn3) 3.17 2.44 2.21 2.12 2.27 0.82", "O 92 (Zn4) 3.20 3.31 4.00 3.78 4.13 0.47", "O 73 (InGaZn2) 3.22 -2.87 -2.39 -2.27 -2.46 0.51", "O 141 (Zn4) 3.24 1.98 1.44 1.41 1.48 0.36", "O 153 (Zn3, was Zn4) 3.25 2.36 4.17 3.84 4.34 0.67", "Zn 48 (4 O) 3.37 -18.6 -18.9 -19.2 -19.7 0.83", "Zn 63 (4 O) 3.38 -15.2 15.7 16.2 16.1 0.92", "Ga 18 (4 O) 3.38 -9.1 -8.3 -8.3 -8.5 0.94", "O 106 (Zn4) 3.38 -2.00 -2.26 -2.16 -2.30 0.74", "Zn 49 (4 O) 3.43 25.2 22.9 23.5 23.5 0.74", "Zn 46 (4 O) 3.80 17.5 20.7 21.2 21.3 0.32", "O 117 (InGaZn) 3.84 5.18 5.05 4.66 5.28 0.41", "Zn 58 (4 O) 3.93 -21.8 -19.2 -19.4 -20.1 0.69"]}, "run_times": ["r²SCAN ground state, with core levels and field gradients, in VASP, 2 runs (155 to 156 atoms): 432 to 456 s each on 16 vCPUs (AMD EPYC).", "LAK ground state, with core levels and field gradients, in VASP (155 atoms): 501 s on 16 vCPUs (AMD EPYC).", "HSE06 ground state, with core levels and field gradients, in VASP (155 atoms): 3,319 s on 16 vCPUs (AMD EPYC)."]}